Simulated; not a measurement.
{"film": "amorphous In–Zn oxide (In:Zn = 5:1)", "defect": "an added O₂ molecule", "series": "O₂ molecules in amorphous In–Zn oxide (In:Zn = 5:1), from site to site", "method": "Plane-wave PAW DFT in our DFT code, at the one k-point (¼, ¼, ¼) and at the film's own fixed lattice. r²SCAN found the structures, with the middle of a smooth cutoff at 330 eV in the searches and then at 540 eV. HSE06, DD-PBE0 and HISS are single points at those structures, at 510 eV. DD-PBE0 has 1/ε∞ = 0.244 of exact exchange, by the film's calculated ε∞, and HISS is a double range-separated hybrid. An even number of electrons was relaxed without spin, and then tested for a lower magnetic state in r²SCAN, but not in the hybrids. \"HSE06, relaxed\" is no single point, but has each structure converged again in HSE06. At each charge DFT relaxed starting structures about the site. Where a first round of those gave a form of the wanted sort, with an even number of electrons, a learned potential proposed more. The lowest form of that sort was taken, which needn't be the lowest in the cell. Where hops were searched, it then settled, step by step, into any lower minimum that it reaches with its charge kept, either over less than 0.2 eV or, if that minimum is no hop away, by a way no higher than its lowest hop. The film wasn't annealed about it. The two added O stay bonded: as a molecule at 0, a superoxide at −1 and a peroxide at −2. Unlike other even forms, the molecule was relaxed with spin, as a triplet, and has to keep at least 1.4 of its spin of 2 on its own atoms. Two separate added O may lie lower, and so may the charge −4, as two oxide ions. The first starts lay within about 3.5 Å of the chosen O, and were followed wherever they relaxed to. No dispersion correction was added, which would lower a molecule's energy in the film. Its turning and rattling are treated as harmonic vibrations, which is crude in a wide void. A formation energy has the Fermi level at the same method's conduction edge, counts O from ½O₂ at rest, and has Kumagai and Oba's correction for a charge's images. A level (q/q′) is the Fermi level at which those charges' lowest forms tie. Unless they say otherwise, levels are counted from the same method's conduction edge in the perfect cell, with its atoms at rest, so a positive one is in the band. The valence edge is that cell's highest filled level, and a level under it means that the holes would rather be in the band. Two charges' forms may lie at different places, and what is calculated from both then includes the energy of that move. The edges are from a 2×2×2 mesh through Γ. Electrons that spread over more than a quarter of the atoms are the band's, and give no value. Atoms' charges and spins, lengths and harmonic wavenumbers are r²SCAN's, the last with all but the defect's own atoms held. A free energy adds the ideal gases, those atoms' modes and an O₂'s spin states, less the chosen O's three modes for each O of the film that those atoms include or replace, and no other change in the film's vibrations or edges. To see whether the glass itself had relaxed, each of r²SCAN's forms was undone and relaxed, which can miss a gain. A form one hop away wasn't, and may include one. It's the end of a hop that was recorded, and others may end lower. In, Ga and Zn count as bonded to O, F or N within 2.65, 2.35 and 2.5 Å, and to Cl within 0.35 more. Two anions are bonded within 2.1 Å, or 2.3 with Cl. A metal's count of O leaves out an added O₂. Its bond to O is broken or made if it passes that length by 0.15 Å on both sides. Coordinates are in Å from the middle of the defect's anions, or from the O that has most of a lone hole, as are a form's distances to the chosen site and to other forms. The film's change leaves out any atom that is added or taken out, with its bonds.", "film's_making": "The film is modelled by 7 cubic, periodic and stoichiometric cells of 174 atoms, with no surface and no hydrogen of their own. A learned potential cooled each from a melt, at 30 K/ps from 1,900 to 700 K, at no pressure. Most compositions were cooled more slowly, but those like this one then tend to crystallise. 1 more of this film's cells was dropped for beginning to crystallise. r²SCAN relaxed the cells to zero pressure, though a cube keeps a shear stress of about 1 GPa, and aged them: it put a vacancy (neutral, and +2) or a proton at each O, or a hydride beside each metal atom, relaxed, undid that and relaxed again, and kept any form that was over 0.04 eV lower with no O–O or metal–metal bond. A wider search can still find lower ones. A sputtered or ALD film isn't made so, and its structure may differ.", "known_errors": "At 30 sites of ten such defects in three compositions, r²SCAN's search was repeated with up to twice the starts and other random shakes. Of their 55 forms, 51 kept their energy within 0.05 eV. The other four differed by 0.3 to 0.5 eV (20 to 35% of r²SCAN's mean gap), two each way, so a search can miss a lower form. In cells four times as large, relaxed again in r²SCAN at the lower cutoff and with no new search, 55 formation energies moved by 0.13 eV, and 39 levels by 0.12 (root mean squares; both about 9% of that gap). Those of charged added O, of two holes and of two trapped electrons moved by up to 0.5. At the same structures, 16 r²SCAN levels differed in VASP by 0.04 eV, and 47 formation energies by 0.08 (root mean squares; 3 and 6% of that gap). From each method's conduction edge, 27 two-electron levels of added O, and of N, F or Cl in an O's place, lay on average 0.60 eV higher in r²SCAN than in the RPA with G₀W₀'s edge, and 0.42 higher in HSE06 (20 and 14% of G₀W₀'s gap). DD-PBE0's and HISS's differed from the RPA's by 2 and 4% of it (root mean squares).", "lab_check": "No energy or level of this defect in an amorphous film was compared with a measurement, so those and their trends with composition are unchecked. We found no sound measured energy of a peroxide of In, Ga or Zn. In crystals, the enthalpies of making Li₂O₂, SrO₂ and BaO₂ from their metals' oxides and O₂ were compared with measured ones, at 298 K and with r²SCAN's harmonic modes. HSE06's were too high by 0.29 eV for each added O (a root mean square; 49% of their size), which misses our bar of 0.2 eV, DD-PBE0's by 49%, HISS's by 41% and r²SCAN's by 27%. HSE06's changes between metals were off by 17% of the measured changes, within our bar of 50%. HSE06's gap of amorphous InGaZnO₄ is 21% under measured ones, and DD-PBE0's and HISS's are 8 to 9% over.", "cell": {"atoms": "In60 Zn12 O102", "side_Å": 13.26, "film's_density_g/cm³": 6.63}, "site": "cell 7, site 72, an O that was chosen beside its cell's widest void", "cell's_gap_eV": {"r²SCAN": 0.7, "HSE06": 1.76, "DD-PBE0": 2.39, "HISS": 2.64, "HSE06, relaxed": 1.83}, "calculated_static_permittivity_in_the_correction": 15.4, "charges": [{"charge": "0", "starting_structures": "25, of which 9 shared their charge with a band, or had another spin on the molecule", "it_is": "a triplet O₂ molecule", "bonds": ["O–O at 1.211 Å"], "its_anions": [{"atom": "O", "its_metals_(and_how_many_O_each_has)": "none", "Bader_charge_e": -0.06, "spin": 0.91}, {"atom": "O", "its_metals_(and_how_many_O_each_has)": "none", "Bader_charge_e": -0.1, "spin": 0.87}], "from_the_chosen_site_Å": 2.25, "film's_change": {"furthest_move": "O by 0.26 Å"}, "its_own_atoms'_wavenumbers_cm⁻¹": [1522, 248, 204, 173, 149, 138], "formation_energy_eV": {"r²SCAN": 1.04, "HSE06": 1.53, "DD-PBE0": 1.51, "HISS": 1.44, "HSE06, relaxed": 1.52}, "to_add_for_a_free_energy_eV": {"against": "0.2 bar of O₂", "100 °C": 0.66, "250 °C": 0.9}}, {"charge": "−1", "starting_structures": "14", "it_is": "a superoxide ion", "bonds": ["O–O at 1.334 Å"], "its_anions": [{"atom": "O", "its_metals_(and_how_many_O_each_has)": "Zn at 2.44 Å (4 O), In at 2.60 Å (5 O)", "Bader_charge_e": -0.37, "spin": 0.51}, {"atom": "O", "its_metals_(and_how_many_O_each_has)": "In at 2.27 Å (4 O), In at 2.38 Å (4 O)", "Bader_charge_e": -0.49, "spin": 0.34}], "from_the_chosen_site_Å": 3.53, "film's_change": {"furthest_move": "O by 1.43 Å", "move_over_0.5_Å": "2 O", "bonds_broken": "2 In–O", "bonds_made": "1 In–O"}, "its_own_atoms'_wavenumbers_cm⁻¹": [1088, 447, 290, 266, 225, 202], "formation_energy_eV": {"r²SCAN": 1.12, "HSE06": 1.42, "DD-PBE0": 1.12, "HISS": 0.86, "HSE06, relaxed": 1.36}, "of_which_the_images'_correction_in_r²SCAN_eV": 0.07, "to_add_for_a_free_energy_eV": {"against": "0.2 bar of O₂", "100 °C": 0.72}}, {"charge": "−2", "starting_structures": "40", "it_is": "a peroxide ion", "bonds": ["O–O at 1.475 Å"], "its_anions": [{"atom": "O", "its_metals_(and_how_many_O_each_has)": "In at 2.17 Å (5 O), In at 2.30 Å (5 O), In at 2.36 Å (4 O)", "Bader_charge_e": -0.73}, {"atom": "O", "its_metals_(and_how_many_O_each_has)": "Zn at 2.13 Å (4 O), Zn at 2.14 Å (4 O), In at 2.51 Å (5 O)", "Bader_charge_e": -0.7}], "from_the_chosen_site_Å": 2.75, "film's_change": {"furthest_move": "Zn by 0.98 Å", "move_over_0.5_Å": "1 Zn and 2 O", "bonds_broken": "1 In–O and 1 Zn–O", "bonds_made": "1 Zn–O"}, "atoms_within_3.5_Å_xyz": "O 0.61 -0.26 0.33; O -0.61 0.26 -0.33; O -0.07 -2.17 -1.23; In 1.86 1.38 1.02; Zn -1.10 -0.67 -2.18; In 1.77 -1.09 -1.47; In -0.18 -0.85 2.48; Zn -0.93 2.19 -1.19; O 0.39 2.80 0.30; O 0.34 1.12 2.65; O -2.07 -1.45 1.49; O -2.41 0.92 -1.64; In -3.05 0.24 0.24; O 2.90 0.73 -0.89; O 0.66 -0.12 -3.10; O 0.54 -2.71 1.80; In -1.02 -3.19 0.53", "its_own_atoms'_wavenumbers_cm⁻¹": [850, 509, 397, 370, 298, 278], "highest_filled_Kohn–Sham_level,_where_it's_over_the_valence_edge_and_lies_at_the_defect,_from_the_conduction_edge_eV": {"r²SCAN": -0.16, "HSE06": -1.21, "DD-PBE0": -1.84, "HISS": -2.16, "HSE06, relaxed": -1.16}, "formation_energy_eV": {"r²SCAN": 1.22, "HSE06": 1.42, "DD-PBE0": 0.84, "HISS": 0.5, "HSE06, relaxed": 1.34}, "of_which_the_images'_correction_in_r²SCAN_eV": 0.29, "to_add_for_a_free_energy_eV": {"against": "0.2 bar of O₂", "100 °C": 0.78}}], "between_the_charges'_forms_in_r²SCAN_Å": {"0 and −1": 4.9, "0 and −2": 4.2, "−1 and −2": 0.8}, "levels_from_the_conduction_edge_eV": {"(0/−2)": {"r²SCAN": 0.09, "HSE06": -0.05, "DD-PBE0": -0.33, "HISS": -0.47, "HSE06, relaxed": -0.09}, "(0/−1)": {"r²SCAN": 0.07, "HSE06": -0.11, "DD-PBE0": -0.39, "HISS": -0.58, "HSE06, relaxed": -0.16}, "(−1/−2)": {"r²SCAN": 0.11, "HSE06": 0.0, "DD-PBE0": -0.28, "HISS": -0.36, "HSE06, relaxed": -0.02}}, "correlation_energy_U,_the_second_electron's_level_less_the_first's_eV": {"r²SCAN": 0.03, "HSE06": 0.11, "DD-PBE0": 0.11, "HISS": 0.22, "HSE06, relaxed": 0.14}, "stablest_of_these_charges_at_the_conduction_edge,_before_any_hop": {"r²SCAN": "0", "HSE06": "−1", "DD-PBE0": "−2", "HISS": "−2", "HSE06, relaxed": "−2"}, "those_methods_agree_on_it": false, "notes": ["At charge −2, in r²SCAN, the highest filled level lies over the conduction edge or within 0.3 eV of it, so in a larger cell the band may take its electrons."], "note_on_the_runs": "A run of rough relaxations has up to four, with the time of all and the steps of the longest.", "run_times": ["rough r²SCAN relaxations of a search, in our DFT code, 7 runs (176 atoms): 569 to 2,781 s each on 8 vCPUs (AMD EPYC, Intel Xeon).", "rough r²SCAN relaxations of a search, in our DFT code, 27 runs (174 to 176 atoms): 104 to 2,283 s each on 4 vCPUs (AMD EPYC, Intel Xeon).", "relaxations with a learned potential, and not DFT, 2 runs (176 atoms): 7 to 8 s each on one shared H100.", "r²SCAN relaxation and single point, in our DFT code (176 atoms): 495 s on 16 vCPUs (AMD EPYC).", "single points in HSE06, DD-PBE0, HISS, with the search for lower states, in our DFT code, 3 runs (176 atoms): 41 to 164 s each on one H100.", "HSE06 relaxation and single point, in our DFT code, 3 runs (176 atoms): 27 to 63 s each on one H100.", "r²SCAN force constants by finite differences, in our DFT code, 4 runs (174 to 176 atoms): 251 to 1,171 s each on 8 vCPUs (AMD EPYC).", "r²SCAN relaxation and single point, in our DFT code, 2 runs (176 atoms): 267 to 414 s each on 8 vCPUs (AMD EPYC).", "the molecule O₂ in each method, in our DFT code (2 atoms): 76 s on one H200.", "rough r²SCAN relaxations of a search, in our DFT code (174 atoms): 8 s on one H200.", "r²SCAN relaxation and single point, in our DFT code (174 atoms): 17 s on one H200.", "single points in HSE06, DD-PBE0, HISS, with the search for lower states, in our DFT code (174 atoms): 43 s on one H200.", "HSE06 relaxation and single point, in our DFT code (174 atoms): 25 s on one H200.", "single points in r²SCAN, HSE06, DD-PBE0, HISS, with the search for lower states, in our DFT code (174 atoms): 135 s on one H200.", "single points in HSE06, with the search for lower states, in our DFT code (174 atoms): 39 s on one H200."]}